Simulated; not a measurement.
{"formula": "V3Ni12Al", "space_group": "P4/mmm", "property": "orbital make-up of the electronic states", "method": {"name": "r²SCAN, with Löwdin's projections of the states", "program": "our DFT code", "known_error": "In our tests on 61 crystals, our DFT code and VASP agreed within 0.05 eV on a centre and 1 point on a share nine times in ten, but another choice of orbitals often changes a share by 10 to 60% of itself, and typically moves a centre by 0.1 eV, or by 0.3 for an early metal's d and 0.7 for a metal's p."}, "notes": ["Our DFT code projects the states on free atoms' orbitals, made orthogonal by Löwdin's method, and our own script averages over energy, so counts and shares are approximate.", "A shell's centre is the mean energy of the middle 80% of its filled states, over all its element's atoms, and its marks are the means around their 10% and 90% points. Its count includes its share of the bonds, so a formally empty shell has one too.", "Energies are from the Fermi level, and states are counted down to −12 eV, or −17 for V 3d and Al 3p. A shell may have gaps between its marks, so its centre is a mean and needn't be a level. Weight in a distant band can pull a mark far out, and the centre too.", "Densities of states are of both spins, and are converged to about 5%, except beside narrow peaks and in dips. Those at the Fermi level are averaged over about 0.1 eV, so beside a steep edge they take in its tail.", "The rest of the states lies in shells that aren't named, such as most elements' outer s, or in no orbital, as between the atoms. Most metals' empty p shells aren't projected on, so their neighbours' counts and shares take in part of that weight.", "The remaining notes are on the crystal's structure and ground state.", "r²SCAN can give a metal moments that are too large, or that the real one lacks, and can choose the wrong order."], "structure": {"cell": {"a": 3.522, "c": 14.097}, "sites": [["V", "1a", 0, 0, 0], ["V", "2g", 0, 0, 0.2526], ["Ni", "1c", 0.5, 0.5, 0], ["Ni", "1d", 0.5, 0.5, 0.5], ["Ni", "2h", 0.5, 0.5, 0.2495], ["Ni", "4i", 0, 0.5, 0.1259], ["Ni", "4i", 0, 0.5, 0.3728], ["Al", "1b", 0, 0, 0.5]], "relaxed_in": "r²SCAN", "starting_structure": "a calculated one from the Alexandria database"}, "values": {"filled_shells": {"V 3d": {"electrons_per_atom": 3.9, "centre_eV": -2.91, "lower_mark_eV": -5.0, "upper_mark_eV": -0.6}, "Ni 3d": {"electrons_per_atom": 8.8, "centre_eV": -2.46, "lower_mark_eV": -4.3, "upper_mark_eV": -0.9}, "Al 3p": {"electrons_per_atom": 2.5, "centre_eV": -4.52, "lower_mark_eV": -7.5, "upper_mark_eV": -1.8}}, "states_at_the_fermi_level_per_eV_per_atom": 0.75, "mean_states_per_eV_per_atom_in_ranges_from_the_fermi_level": {"−1.5 to 0 eV": 1.16, "−0.3 to 0 eV": 0.49, "0 to 0.3 eV": 0.87, "0 to 1.5 eV": 1.06}, "shares_at_the_fermi_level_percent": {"V 3d": 48, "Ni 3d": 44, "Al 3p": 2, "the rest": 6}, "states_at_the_fermi_level_per_eV_per_atom_of_its_element": {"V 3d": 1.92, "Ni 3d": 0.44, "Al 3p": 0.26}}, "ground_state": {"method": "r²SCAN", "program": "our DFT code", "energy_above_hull_meV_per_atom": 35, "magnetic_order": "antiferromagnetic"}, "notes_on_the_results": {"notes": ["Within 1.5 eV of the Fermi level the density of states, per eV and atom and averaged over about 0.1 eV, is highest (2.31) at the lower end of that range. Within 1.5 eV of the Fermi level it is lowest (0.35) at −0.25 eV."]}, "run_times": {"this_property": ["Our DFT code, r²SCAN single point with density of states (32 atoms, 7×7×7 k-mesh, 14×14×14 k-mesh for the density of states, spin-polarised): 6.4 min on 16 vCPUs (Intel Xeon)."]}}